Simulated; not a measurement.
{"formula": "YNiPdGe2", "space_group": "I-4m2", "property": "orbital make-up of the electronic states", "method": {"name": "r²SCAN, with Löwdin's projections of the states", "program": "our DFT code", "known_error": "In our tests on 61 crystals, our DFT code and VASP agreed within 0.05 eV on a centre and 1 point on a share nine times in ten, but another choice of orbitals often changes a share by 10 to 60% of itself, and typically moves a centre by 0.1 eV, or by 0.3 for an early metal's d and 0.7 for a metal's p."}, "notes": ["Our DFT code projects the states on free atoms' orbitals, made orthogonal by Löwdin's method, and our own script averages over energy, so counts and shares are approximate.", "A shell's centre is the mean energy of the middle 80% of its filled states, over all its element's atoms, and its marks are the means around their 10% and 90% points. Its count includes its share of the bonds, so a formally empty shell has one too.", "Energies are from the Fermi level, and states are counted down to −12 eV, or −17 for Y 4d, Ge 4s and Ge 4p. A shell may have gaps between its marks, so its centre is a mean and needn't be a level. Weight in a distant band can pull a mark far out, and the centre too.", "Densities of states are of both spins, and are converged to about 5%, except beside narrow peaks and in dips. Those at the Fermi level are averaged over about 0.1 eV, so beside a steep edge they take in its tail.", "The rest of the states lies in shells that aren't named, such as most elements' outer s, or in no orbital, as between the atoms. Most metals' empty p shells aren't projected on, so their neighbours' counts and shares take in part of that weight.", "The d shell of Y is wide enough to take in part of the neighbours' states, so its weight in the filled states and at the Fermi level can be too high."], "values": {"filled_shells": {"Y 4d": {"electrons_per_atom": 2.0, "centre_eV": -2.6, "lower_mark_eV": -8.1, "upper_mark_eV": -0.3}, "Ni 3d": {"electrons_per_atom": 8.9, "centre_eV": -1.8, "lower_mark_eV": -3.1, "upper_mark_eV": -0.6}, "Pd 4d": {"electrons_per_atom": 9.3, "centre_eV": -3.93, "lower_mark_eV": -5.5, "upper_mark_eV": -1.8}, "Ge 4s": {"electrons_per_atom": 1.4, "centre_eV": -9.4, "lower_mark_eV": -11.0, "upper_mark_eV": -4.2}, "Ge 4p": {"electrons_per_atom": 3.0, "centre_eV": -3.59, "lower_mark_eV": -6.5, "upper_mark_eV": -0.9}}, "states_at_the_fermi_level_per_eV_per_atom": 0.58, "mean_states_per_eV_per_atom_in_ranges_from_the_fermi_level": {"−1.5 to 0 eV": 0.72, "−0.3 to 0 eV": 0.71, "0 to 0.3 eV": 0.45, "0 to 1.5 eV": 0.33}, "shares_at_the_fermi_level_percent": {"Ni 3d": 31, "Y 4d": 25, "Ge 4p": 24, "Pd 4d": 12, "Ge 4s": 3, "the rest": 5}, "states_at_the_fermi_level_per_eV_per_atom_of_its_element": {"Y 4d": 0.72, "Ni 3d": 0.9, "Pd 4d": 0.34, "Ge 4s": 0.042, "Ge 4p": 0.34}}, "structure": {"cell": {"a": 4.145, "c": 9.968}, "sites": [["Y", "2a", 0, 0, 0], ["Ni", "2c", 0, 0.5, 0.25], ["Pd", "2d", 0, 0.5, 0.75], ["Ge", "4e", 0, 0, 0.3765]], "relaxed_in": "r²SCAN", "starting_structure": "a calculated one from the Alexandria database"}, "ground_state": {"method": "r²SCAN", "program": "our DFT code", "energy_above_hull_meV_per_atom": 35, "magnetic_order": "none"}, "notes_on_the_results": {"notes": ["Within 1.5 eV of the Fermi level the density of states, per eV and atom and averaged over about 0.1 eV, is highest (1.17) at the lower end of that range. Within 1.5 eV of the Fermi level it is lowest (0.16) at the upper end of that range."]}, "run_times": {"this_property": ["Our DFT code, r²SCAN single point with density of states (5 atoms, 9×9×9 k-mesh, 17×17×17 k-mesh for the density of states): 53 s on 4 vCPUs (AMD EPYC)."]}}